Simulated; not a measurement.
{"formula": "Bi2FePdO6", "space_group": "P2_1/c", "property": "magnetic ground state among collinear orders", "method": {"name": "r²SCAN+U (U = 2.5 eV on Fe)", "program": "dft", "known_error": "On oxides and halides with a U in our tests, it told rightly whether a magnet has a net moment or is an antiferromagnet in 158 of 184, missed measured ordered moments by 0.3 μB on average, and gave an order to 10 of 11 that really have none. Its competing phases and elements may have used any of our builds. Put on one zero, their energies agreed within 0.13 meV per atom in nine of ten, but about one magnetic run in fifty ended in another state."}, "notes": ["The moments are spins alone, and a site's is that within a sphere whose radius is about 0.4 of its atom's shortest bond.", "A label such as O1 counts that element's sites, in the structure's order.", "The values with spin–orbit coupling rest on a further run, with no atom moved and the spins started along c. All the others leave it out."], "caution": "Some of these results are doubtful; see the notes after them.", "structure": {"cell": {"a": 5.44, "b": 5.966, "c": 9.378, "beta": 125.02}, "sites": [["Bi", "4e", 0.2743, 0.0626, 0.7617], ["Fe", "2a", 0, 0, 0], ["Pd", "2d", 0.5, 0, 0.5], ["O", "4e", 0.1447, 0.0401, 0.2508], ["O", "4e", 0.2517, 0.7115, 0.0582], ["O", "4e", 0.3458, 0.1677, 0.0342]], "relaxed_in": "r²SCAN+U (U = 2.5 eV on Fe)", "starting_structure": "a calculated one from the Alexandria database"}, "values": {"magnetic_order": "antiferromagnetic", "kind_of_order_is_decided_in_this_method": true, "net_moment_μB_per_formula_unit": 0.0, "site_moments_μB": {"Fe": [3.86, -3.86], "Pd": [0.51, -0.51], "O1": [0.07, -0.07], "O2": [0.04, -0.04]}, "with_spin_orbit": {"sizes_of_spin_moments_μB": {"Fe": 3.86, "Pd": 0.51}}, "without_it_on_the_same_k_points": {"sizes_of_spin_moments_μB": {"Fe": 3.86, "Pd": 0.51}}, "list_of_orders": [{"order": "spins opposed in none of the Fe–Fe pairs at 5.42 Å, half at 5.56 Å and none at 5.97 Å", "energy_meV_per_magnetic_atom": -2.7}, {"order": "the ground state's order (spins opposed in none of the Fe–Fe pairs at 5.42 Å, all at 5.56 Å and none at 5.97 Å)", "energy_meV_per_magnetic_atom": -1.6}, {"order": "parallel spins on Fe with Pd opposed", "energy_meV_per_magnetic_atom": 0}, {"order": "spins opposed in all of the Fe–Fe pairs at 5.42 Å, half at 5.56 Å and all at 5.97 Å", "energy_meV_per_magnetic_atom": 18.9}]}, "ground_state": {"method": "r²SCAN+U", "program": "dft", "energy_above_hull_meV_per_atom": 84}, "notes_on_the_results": {"notes": ["By their coarse meshes of k-points, the list's energies can be several meV off.", "Spins are parallel out to 3.84 Å, and opposed in all of the Fe–Pd pairs at 4.04 Å and in none of the Fe–Fe pairs at 5.44 Å. The spins form alternating (010) layers, 3.0 Å apart. The pairs that O bridges at over 140° are Fe–O–Pd at 3.84 Å (144°), all parallel; and Fe–O–Pd at 4.04 Å (145 to 148°), all opposed.", "This is the lowest state found from 20 collinear starts. The list's distances and energies, per Fe or Pd atom, are from rougher runs with fewer k-points, on the structure relaxed from parallel spins. With the two compared states relaxed and with the full k-points, this state lies 4.5 meV per Fe or Pd atom below the state whose large Fe spins are parallel. The order that is lowest in the list has no final run to set against this one, so the pattern of the opposed spins is in doubt. The list leaves out further states, from +47 up. In the list, the state at 0 is a metal.", "The crystal has moments on Pd, which has no U, and in our tests on such compounds the gap in r²SCAN+U was typically a third of HSE06's."]}}